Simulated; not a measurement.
{"formula": "Er3Si3O10F", "space_group": "P2_1/c", "property": "orbital make-up of the electronic states", "method": {"name": "r²SCAN, with Löwdin's projections of the states", "program": "our DFT code", "known_error": "In our tests on 61 crystals, our DFT code and VASP agreed within 0.05 eV on a centre and 1 point on a share nine times in ten, but another choice of orbitals often changes a share by 10 to 60% of itself, and typically moves a centre by 0.1 eV, or by 0.3 for an early metal's d and 0.7 for a metal's p."}, "notes": ["Our DFT code projects the states on free atoms' orbitals, made orthogonal by Löwdin's method, and our own script averages over energy, so counts and shares are approximate.", "A shell's centre is the mean energy of the middle 80% of its filled states, over all its element's atoms, and its marks are the means around their 10% and 90% points. Its count includes its share of the bonds, so a formally empty shell has one too.", "What a shell has below the lowest energy that is counted, as in the 2s bands of N, O and F, is left out, so its count can be short.", "Energies are from the valence-band top, and states are counted down to −12 eV. A shell may have gaps between its marks, so its centre is a mean and needn't be a level. Weight in a distant band can pull a mark far out, and the centre too.", "The shares of the highest filled and the lowest empty state are means over any states that are degenerate with them. Those within 0.3 eV can differ, since a flatter band nearby can outweigh that state.", "The d shell of Er is wide enough to take in part of the neighbours' states, so its weight in the filled states can be too high.", "The remaining notes are on the crystal's structure and ground state.", "Er is calculated as trivalent, with its 4f electrons held in the core, so their moment and levels are left out. Its PAW file is pslibrary's, regenerated with an added f projector that was set by agreement with VASP.", "The gap in r²SCAN is usually too narrow, but the 4f levels that are left out, above all Pr's and Tb's, can really lie inside a wide gap, and make the real one narrower still."], "caution": "Some of these results are doubtful; see the notes after them.", "values": {"filled_shells": {"Er 5d": {"electrons_per_atom": 1.1, "centre_eV": -3.0, "lower_mark_eV": -4.9, "upper_mark_eV": -1.0}, "Si 3p": {"electrons_per_atom": 0.9, "centre_eV": -4.01, "lower_mark_eV": -6.1, "upper_mark_eV": -2.1}, "O 2p": {"electrons_per_atom": 5.1, "centre_eV": -2.32, "lower_mark_eV": -5.2, "upper_mark_eV": -0.5}, "F 2p": {"electrons_per_atom": 5.5, "centre_eV": -3.77, "lower_mark_eV": -4.7, "upper_mark_eV": -2.3}}, "shares_within_0.3_eV_of_the_valence_band_top_percent": {"O 2p": 95, "Er 5d": 2, "Si 3p": 1, "F 2p": 1, "the rest": 2}, "shares_within_0.3_eV_of_the_conduction_band_bottom_percent": {"Er 5d": 17, "O 2p": 3, "Si 3p": 3, "the rest": 77}, "shares_of_the_highest_filled_state_percent": {"O 2p": 96, "Er 5d": 1, "Si 3p": 1, "the rest": 1}, "shares_of_the_lowest_empty_state_percent": {"Er 5d": 12, "Si 3p": 2, "O 2p": 1, "the rest": 85}}, "structure": {"cell": {"a": 7.269, "b": 11.048, "c": 11.818, "beta": 120.27}, "sites": [["Er", "4e", 0.0966, 0.2275, 0.1891], ["Er", "4e", 0.2444, 0.0317, 0.9816], ["Er", "4e", 0.3056, 0.0985, 0.504], ["Si", "4e", 0.2135, 0.5358, 0.208], ["Si", "4e", 0.2152, 0.5873, 0.741], ["Si", "4e", 0.3773, 0.7438, 0.1092], ["O", "4e", 0.0043, 0.6041, 0.1914], ["O", "4e", 0.0151, 0.1444, 0.8034], ["O", "4e", 0.1499, 0.0244, 0.1369], ["O", "4e", 0.154, 0.0918, 0.6287], ["O", "4e", 0.2128, 0.6801, 0.4813], ["O", "4e", 0.3028, 0.6062, 0.1209], ["O", "4e", 0.3508, 0.5507, 0.8932], ["O", "4e", 0.3865, 0.6795, 0.7316], ["O", "4e", 0.395, 0.2259, 0.3809], ["O", "4e", 0.3974, 0.5206, 0.3621], ["F", "4e", 0.2571, 0.2142, 0.0604]], "relaxed_in": "r²SCAN", "starting_structure": "a measured one from the Crystallography Open Database"}, "ground_state": {"method": "r²SCAN", "program": "our DFT code", "energy_above_hull_meV_per_atom": 0, "magnetic_order_without_4f_moments": "none"}, "notes_on_the_results": {"notes": ["The rest of the states lies in shells that aren't named, such as most elements' outer s, or in no orbital, as between the atoms. At the conduction-band bottom it is so large that the named shells are a poor description. Most metals' empty p shells aren't projected on, so their neighbours' counts and shares take in part of that weight."]}, "run_times": {"this_property": ["Our DFT code, r²SCAN single point with density of states (68 atoms, 36 k-points, 240-point k-mesh for the density of states): 5.2 min on 16 vCPUs (AMD EPYC)."]}}